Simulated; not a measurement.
{"formula": "Cu2WSe4", "space_group": "P-42m", "property": "infrared spectrum", "method": {"name": "r²SCAN+rVV10, from the harmonic vibrations at Γ and the Born charges, with the response to a field in r²SCAN", "program": "dft", "known_error": "In our tests of r²SCAN on 200 measured infrared and Raman lines of 41 crystals, half of the frequencies were within 1.6% and nine in ten within 7%, soft ones worst, but no intensity was compared with a measurement."}, "notes": ["By symmetry, the optical modes are 2A1 + B1, seen in Raman spectra alone; 3B2 + 5E, seen in both Raman and infrared spectra; and 2A2, seen in neither.", "Only a few kinds of bond are examined in naming a mode's motion, so it may also stretch others.", "The lines are at their harmonic, transverse frequencies. Stability away from Γ wasn't calculated. Intensities are areas, averaged over directions and for a mole of the formula as it's written. A relative one has the largest as 100, and is null where symmetry forbids the line. Brackets give the direction of the field that is absorbed. Only the main shares of the kinetic energy are given.", "The values leave out spin–orbit coupling.", "The remaining notes are on the crystal's structure and ground state.", "r²SCAN+rVV10 puts Cu's and Ag's filled d levels too high, so such a compound's gap is typically 0.6 to 1.1 eV too narrow, and can close."], "caution": "The crystal's structure or ground state is in some doubt; see the notes after the results.", "values": {"infrared_active_lines": 8, "strongest_line_cm-1": 304, "its_intensity_km_per_mol": 173, "total_intensity_km_per_mol": 218, "highest_polar_longitudinal_frequency_cm-1": 309, "lines": [{"frequency_cm-1": 76, "symmetry": "E (⊥ c)", "relative_intensity": 1, "raman_active": true, "kinetic_energy": "Se 66%, Cu 32%"}, {"frequency_cm-1": 77, "symmetry": "A2", "relative_intensity": null, "raman_active": false, "kinetic_energy": "Cu 51%, Se 49%"}, {"frequency_cm-1": 88, "symmetry": "B2 (∥ c)", "relative_intensity": 4, "raman_active": true, "kinetic_energy": "Se 61%, W 30%"}, {"frequency_cm-1": 141, "symmetry": "A1", "relative_intensity": null, "raman_active": true, "kinetic_energy": "Se 100%"}, {"frequency_cm-1": 146, "symmetry": "E (⊥ c)", "relative_intensity": 4, "raman_active": true, "kinetic_energy": "Se 57%, W 30%"}, {"frequency_cm-1": 164, "symmetry": "E (⊥ c)", "relative_intensity": 0, "raman_active": true, "kinetic_energy": "Cu 68%, Se 30%", "motion": "stretches Cu–Se"}, {"frequency_cm-1": 176, "symmetry": "B2 (∥ c)", "relative_intensity": 0, "raman_active": true, "kinetic_energy": "Cu 65%, Se 27%", "motion": "stretches Cu–Se"}, {"frequency_cm-1": 185, "symmetry": "B1", "relative_intensity": null, "raman_active": true, "kinetic_energy": "Se 100%", "motion": "stretches Cu–Se"}, {"frequency_cm-1": 196, "symmetry": "A2", "relative_intensity": null, "raman_active": false, "kinetic_energy": "Se 51%, Cu 49%", "motion": "stretches Cu–Se"}, {"frequency_cm-1": 204, "symmetry": "E (⊥ c)", "relative_intensity": 0, "raman_active": true, "kinetic_energy": "Cu 60%, Se 40%", "motion": "stretches Cu–Se"}, {"frequency_cm-1": 272, "symmetry": "A1", "relative_intensity": null, "raman_active": true, "kinetic_energy": "Se 100%", "motion": "stretches W–Se"}, {"frequency_cm-1": 304, "symmetry": "E (⊥ c)", "relative_intensity": 100, "raman_active": true, "kinetic_energy": "Se 56%, W 36%", "motion": "stretches W–Se"}, {"frequency_cm-1": 306, "symmetry": "B2 (∥ c)", "relative_intensity": 16, "raman_active": true, "kinetic_energy": "Se 61%, W 33%", "motion": "stretches W–Se"}]}, "structure": {"cell": {"a": 5.511, "c": 5.514}, "sites": [["Cu", "2e", 0.5, 0, 0], ["W", "1a", 0, 0, 0], ["Se", "4n", 0.2433, 0.2433, 0.2559]], "relaxed_in": "r²SCAN+rVV10", "starting_structure": "a calculated one from the Alexandria database"}, "ground_state": {"method": "r²SCAN+rVV10", "program": "dft", "energy_above_hull_meV_per_atom": 14, "magnetic_order": "none"}, "notes_on_the_results": {"notes": ["The Born charges, as means over directions and each element's atoms, are 0.08 for Cu, 1.66 for W and −0.46 for Se. A line's dipole needn't follow from the mean Born charges, since their principal values run from −0.27 to 0.32 for Cu, from 0.78 to 2.10 for W and from −1.72 to 0.40 for Se.", "The remaining notes are on the crystal's structure and ground state.", "Another structure of this formula, one from the Materials Project in space group I-42m, lies 8 meV per atom below the crystal."]}, "run_times": {"this_property": ["r²SCAN+rVV10 finite-difference Γ-point phonons with their ground state (7 atoms, 5×5×5 k-mesh): 28 s on 16 vCPUs (AMD EPYC).", "r²SCAN DFPT permittivity and Born charges with their ground state (7 atoms, 5×5×5 k-mesh, further k-points of its own for the field's response): 28 s on 16 vCPUs (Intel Xeon).", "Together these used 15 vCPU-minutes."]}}